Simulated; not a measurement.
{"formula": "Ag3AuZn4", "space_group": "I4/mmm", "property": "relaxed structure and formation energy", "method": {"name": "r²SCAN", "program": "dft", "known_error": "On alloys and other crystals with few anions or none in our tests, it missed measured formation enthalpies by 0.05 eV per atom and volumes by 1.5% on average. Its competing phases and elements may have used any of our builds. Put on one zero, their energies agreed within 0.13 meV per atom in nine of ten, but about one magnetic run in fifty ended in another state."}, "notes": ["DFT took every step of the relaxation. No distortion of lower symmetry was looked for, except any that an order of spins or orbitals brings, so the crystal may be unstable against one.", "The values with spin–orbit coupling rest on a further run, with no atom moved. All the others leave it out.", "The hull is built from a list of measured and predicted phases of these elements, in the same method. Most of those were relaxed by a learned potential and then loosely by DFT, which in a few left the potential's cell as it was.", "In our tests the cohesive energies of 22 transition metals missed by 0.4 eV per atom on average, and a compound carries its elements' errors in proportion.", "The states at the Fermi level are averaged over about 0.1 eV.", "A label such as Ag1 counts that element's sites, in the structure's order.", "The formation energy is relative to fcc Ag, fcc Au and hcp Zn.", "Our list of phases has no other structure of this formula, so none was compared."], "caution": "Some of these results are doubtful; see the notes after them.", "values": {"formation_energy_eV_per_atom": -0.086, "energy_above_hull_meV_per_atom": 19, "cohesive_energy_eV_per_atom": 2.33, "band_gap_eV": 0.0, "states_at_fermi_level_per_eV_per_atom": 0.22, "unenhanced_sommerfeld_coefficient_mJ_per_K2_per_mol_of_atoms": 0.52, "density_g_per_cm3": 10.44, "volume_Å3_per_atom": 15.54, "magnetic_order": "none", "formation_energy_with_spin_orbit_eV_per_atom": -0.09, "band_gap_with_spin_orbit_eV": 0.0, "states_at_fermi_level_with_spin_orbit_per_eV_per_atom": 0.22, "dimensions_of_bonding": 3, "is_polar": false, "nearest_neighbours_Å": {"Ag–Zn": 2.72, "Au–Zn": 2.72}, "neighbours": {"Ag1": "8 Zn at 2.72 Å and 4 Au at 3.02 Å", "Ag2": "8 Zn (4 at 2.72 and 4 at 2.76 Å) and 4 Ag at 3.02 Å", "Au": "8 Zn at 2.72 Å and 4 Ag at 3.02 Å", "Zn": "6 Ag (4 at 2.72 and 2 at 2.76 Å), 2 Au at 2.72 Å and 4 Zn at 3.02 Å"}, "lowest_mixture_of_other_formulas": [{"formula": "Ag2Zn", "space_group": "P-62m", "share_of_atoms": 0.5, "formation_energy_eV_per_atom": -0.038, "structure_is_from": "Alexandria"}, {"formula": "AuZn3", "space_group": "Pm-3n", "share_of_atoms": 0.333, "formation_energy_eV_per_atom": -0.18, "structure_is_from": "the Materials Project"}, {"formula": "AgAuZn2", "space_group": "Fm-3m", "share_of_atoms": 0.167, "formation_energy_eV_per_atom": -0.158, "structure_is_from": "the Materials Project"}], "energy_above_that_mixture_meV_per_atom": 19, "lower_form_from_a_second_start": {"space_group": "I4/mmm", "cell": {"a": 4.42, "c": 12.699}, "sites": [["Ag", "2a", 0, 0, 0], ["Ag", "4e", 0, 0, 0.2479], ["Au", "2b", 0, 0, 0.5], ["Zn", "8g", 0, 0.5, 0.1242]]}}, "structure": {"cell": {"a": 4.27, "c": 13.641}, "sites": [["Ag", "2a", 0, 0, 0], ["Ag", "4e", 0, 0, 0.2475], ["Au", "2b", 0, 0, 0.5], ["Zn", "8g", 0, 0.5, 0.124]], "relaxed_in": "r²SCAN", "before_relaxation": {"source": "a calculated one from the Alexandria database", "space_group": "I4/mmm", "cell": {"a": 4.161, "c": 14.989}, "sites": [["Ag", "2a", 0, 0, 0], ["Ag", "4e", 0, 0, 0.2474], ["Au", "2b", 0, 0, 0.5], ["Zn", "8g", 0, 0.5, 0.1241]]}}, "notes_on_the_results": {"notes": ["Started from a learned potential's guess instead, DFT relaxes the crystal into another form, with space group I4/mmm and 15.51 Å³ per atom, which is 5 meV per atom lower, and which the energy above the hull doesn't count.", "Neighbours in that form: Ag1 has 8 Zn at 2.72 Å, 4 Au at 3.13 Å and 2 Ag at 3.15 Å. Ag2 has 8 Zn (4 at 2.71 and 4 at 2.74 Å), 5 Ag (4 at 3.13 and 1 at 3.15 Å) and 1 Au at 3.20 Å. Au has 8 Zn at 2.72 Å and 6 Ag (4 at 3.13 and 2 at 3.20 Å). Zn has 6 Ag (2 at 2.71, 2 at 2.72 and 2 at 2.74 Å), 2 Au at 2.72 Å and 6 Zn (4 at 3.13, 1 at 3.16 and 1 at 3.19 Å).", "The other values and the later notes are of the crystal, and not of that form.", "No lower state came from starting with parallel spins."]}, "run_times": {"relaxation_and_ground_state": ["The learned potential PET-MAD, first guess at the structure, which DFT may not use (8 atoms): 14 s on 4 vCPUs (AMD EPYC).", "r²SCAN single point, 10 runs (8 atoms): from 7 s (243 k-points, light settings) to 17 s (800 k-points) on 4 vCPUs (AMD EPYC), summing to 1.7 min.", "r²SCAN relaxation, 4 runs (8 atoms): from 9 s (147 k-points, 2 steps) to 22 s (288 k-points, 6 steps) on 4 vCPUs (AMD EPYC), summing to 60 s.", "r²SCAN relaxation, 2 runs (8 atoms, 800 k-points): 13 s (7 steps) and 15 s (6 steps) on 16 vCPUs (AMD EPYC).", "r²SCAN single point with band energies (8 atoms, 400 k-points, bands at 172 k-points): 23 s on 4 vCPUs (AMD EPYC).", "r²SCAN single point with density of states (8 atoms, 147 k-points, 1,176-point k-mesh for the density of states): 17 s on 4 vCPUs (AMD EPYC).", "r²SCAN+SOC single point with density of states (8 atoms, 147 k-points, 1,176-point k-mesh for the density of states): 13 s on 16 vCPUs (AMD EPYC).", "Together these used 25 vCPU-minutes."]}}